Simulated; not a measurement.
{"formula": "V6MnGa", "space_group": "Pm-3", "property": "surface energy and work function", "of": {"face": "(1 0 0)", "terminations": ["half a plane of V, with V2Mn at 1.15 Å beneath it as cut", "half a plane of V, with V2Ga at 1.21 Å beneath it as cut"]}, "method": {"name": "r²SCAN on a slab", "program": "dft", "known_error": "In our r²SCAN tests on four faces of Fe and Ni, work functions were 0.25 to 1.0 eV too low, and Fe's mean surface energy matched measurement; other magnets' are untested."}, "notes": ["The surface stress is rough: in our test on one face of a metal, it went from 0.8 to 1.9 N/m with the mesh and the thickness.", "The moments are sizes, for each element's outermost atoms, however deep those lie. Each is within a sphere whose radius is about 0.4 of its atom's shortest bond, so a change in that bond at the face changes the value by that alone.", "The cut leaves half of one plane on each side, and a face that ends in a whole plane can have very different values.", "The cut breaks 40.3 V–V (2.30 to 2.89 Å), 13.4 V–Ga (2.66 Å) and 13.4 V–Mn (2.63 Å) bonds per nm², for the two new faces together.", "The slab's two sides differ, so its energy and stress are their means, and any pair of numbers is in the order of the terminations.", "The slab is bare and stoichiometric. A learned potential (PET-OMat) chose its cut and starting positions, from which r²SCAN relaxed it, with its middle held. A reconstruction may have been missed, and no other thickness was tried.", "The remaining notes are on the crystal's structure and ground state.", "r²SCAN can give a metal moments that are too large, or that the real one lacks, and can choose the wrong order."], "caution": "Some of these results are doubtful; see the notes after them.", "structure": {"cell": {"a": 4.725}, "sites": [["V", "6f", 0.2433, 0, 0.5], ["Mn", "1a", 0, 0, 0], ["Ga", "1b", 0.5, 0.5, 0.5]], "relaxed_in": "r²SCAN", "starting_structure": "a calculated one from the Open Quantum Materials Database", "slab": {"atoms": 48, "thickness_A": 14.2, "surface_cell": {"a": 4.72, "b": 9.45, "gamma": 90.0}}}, "values": {"mean_surface_energy_J_per_m2": 2.59, "work_function_eV": [4.21, 4.05], "mean_tensile_surface_stress_averaged_over_directions_N_per_m": 1.3, "outer_atoms_move_out_from_slab_middle_A": [{"V": 0.03}, {"V": -0.05}], "moment_within_spheres_of_topmost_atoms_μB": [{"V": 2.03, "Mn": {"least": 3.16, "greatest": 3.72}}, {"V": 1.94, "Mn": 2.17}], "their_moment_within_spheres_in_the_crystal_μB": [{"V": 0.34, "Mn": 2.55}, {"V": 0.34, "Mn": 2.55}]}, "ground_state": {"method": "r²SCAN", "program": "dft", "energy_above_hull_meV_per_atom": 27, "magnetic_order": "ferrimagnetic"}, "notes_on_the_results": {"notes": ["The slab was started in the crystal's magnetic order, and no other was tried, but the spins of some V atoms near a face turned over.", "Another cut of this face gives 2.51 J/m², as the mean of its two sides."]}, "run_times": {"this_property": ["The learned potential PET-OMat, first guess at the structure, which DFT may not use (8 atoms): 7 s on 4 vCPUs (Intel Xeon).", "The learned potential PET-OMat, screening and relaxations of candidate slabs, 3 runs (at most 96 atoms): from 58 s (1 face) to 2.3 min (9 faces) on 16 vCPUs (AMD EPYC), summing to 4.4 min.", "r²SCAN relaxation in a fixed cell (24 atoms, 64 k-points, spin-polarised, cell with vacuum, 6 steps): 8.4 min on 4 vCPUs (Intel Xeon 6975P-C).", "r²SCAN relaxation in a fixed cell, 5 runs (spin-polarised, cell with vacuum): from 97 s (32 atoms, 36 k-points, 6 steps) to 5.7 min (48 atoms, 32 k-points, 6 steps) on 16 vCPUs, summing to 20 min.", "r²SCAN single point, 6 runs (spin-polarised): from 97 s (8 atoms, 2,016 k-points) to 18 min (8 atoms, 1,944 k-points) on 4 vCPUs, summing to 48 min.", "r²SCAN single point (48 atoms, 72 k-points, spin-polarised, cell with vacuum): 12 s on one H100 GPU.", "r²SCAN single point, 5 runs (spin-polarised): from 34 s (16 atoms, 1,200 k-points) to 3.4 min (64 atoms, 60 k-points, cell with vacuum) on 16 vCPUs, summing to 12 min.", "Together these used 14 vCPU-hours and 12 s of an H100.", "These runs were for 6 cuts of its faces together."]}}